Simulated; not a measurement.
{"formula": "AgCu3O2", "space_group": "R-3m", "property": "point defect", "of": {"defect": "Cl on O's site"}, "method": {"name": "r²SCAN supercell at one k-point, searched from several starting structures in PBEsol, relaxed in VASP, given its energies by single points in our DFT code, corrected for its size, and set against HSE06's band edges", "program": "VASP 6.6.1 for the supercells' structures, with our DFT code for their energies, our DFT code for the band edges and the permittivity, and pydefect 0.10.1 for the correction", "known_error": "Twenty donors' levels were 0.15 eV from measured ones on average, but the seven deeper than 0.1 eV were 0.4 off and the worst 1.4; formation energies were 0.5 eV off for Schottky and Frenkel pairs, nearly all in halides, and a like calculation of neutral oxygen vacancies was 0.8 eV off. All those tests but the oxygen vacancies' had VASP's energies for the supercells, and not our DFT code's. The cells weren't relaxed again in our DFT code, which would usually change the energies only slightly. A capture's relaxation and emission peak are more sensitive to that."}, "notes": ["Charges from +1 to −1 were calculated, in a supercell of 54 atoms whose images lie 9.8 Å apart. There, at one mean-value k-point, away from Γ, VASP relaxed twelve defect structures with PBEsol, and then, with r²SCAN, the best at each charge that the defect held. A relaxation stops, often at its first step in the second functional, once it is predicted to gain under 4 meV more in the first or 8 meV in the second, and that gain is counted. One that runs out of steps may have up to 50 meV left. The size correction (after Kumagai and Oba) uses a static permittivity of 7.6 to 10.5 by axis.", "Only the nearest neighbours are listed, so longer bonds may be left out.", "The remaining notes are on the crystal's structure and ground state.", "r²SCAN binds monovalent Cu in oxides too weakly against divalent Cu and the metal, by about 0.1 eV for each Cu atom in our test against measurement. So it makes Cu₂O unstable against CuO and Cu, though the real one is stable.", "r²SCAN puts Cu's and Ag's filled d levels too high, so such a compound's gap is typically 0.8 to 1.5 eV too narrow, and can close."], "caution": "Some of these results are doubtful; see the notes after them.", "values": {"host_band_gap_eV": 1.95, "stable_charges": [1, 0], "further_charges_may_be_stable": true, "transition_levels": [{"charges": "+1/0", "above_valence_band_eV": 1.1, "below_conduction_band_eV": 0.85}], "formation_energy_with_fermi_level_at_valence_band_top_eV": {"+1": 0.67, "0": 1.77}, "formation_energy_with_fermi_level_in_mid_gap_eV": 1.65, "growth_for_these_energies": {"favours_the_defect": "most", "chemical_potentials_from_elements_at_0_K_eV": {"Cl": -1.28, "O": -1.54}, "in_equilibrium_with": ["the phases into which the crystal would decompose, in its place", "elemental Ag", "elemental Cu", "solid CuO from the Materials Project", "solid AgCl from the Materials Project"]}, "unpaired_electrons": {"+1": 0, "0": 1}, "capture_of_a_carrier": {"charge_before": 0, "captures": "hole", "zero_phonon_line_eV": 1.1, "relaxation_energy_eV": 0.1, "mean_phonon_energy_meV": 29, "huang_rhys_factor": null, "classical_barrier_to_nonradiative_capture_eV": null, "emission_peak_if_radiative_eV": 1.0, "emission_width_at_300_K_eV": 0.18}}, "structure": {"cell": {"a": 5.671, "c": 9.123}, "sites": [["Ag", "3a", 0, 0, 0], ["Cu", "9e", 0.5, 0, 0], ["O", "6c", 0, 0, 0.2457]], "relaxed_in": "r²SCAN", "starting_structure": "a calculated one from the Open Quantum Materials Database"}, "ground_state": {"method": "r²SCAN", "program": "our DFT code", "energy_above_hull_meV_per_atom": 77, "magnetic_order": "none"}, "notes_on_the_results": {"notes": ["Aligned by the mean electrostatic potential, HSE06's valence-band top lies 0.75 eV below r²SCAN's, and its conduction-band bottom 0.30 eV above r²SCAN's, whose gap is 0.91 eV with the supercell's settings. Unless it is said below, a deep level stays put while those edges move, so its depth changes by that edge's shift.", "The formation energies and levels are from single points in our DFT code with r²SCAN, at the same k-point, on the structures that VASP relaxed: the perfect cell's and the defect's at charges of +1, 0 and −1. The elements' energies are our DFT code's too, as the chemical potentials are. The structures, the spins, the orbitals that decide which states count and the relaxation that follows a capture are VASP's. So are r²SCAN's own gap and band edges above.", "It isn't clear whether one of its orbitals shifts with a band edge from r²SCAN to HSE06, which leaves its acceptor level (between 1.47 and 1.95 eV above the valence-band top) unsettled.", "At a charge of +1, it has 3 Cu at 2.19 to 2.28 Å and 1 Ag at 2.54 Å, where O had 3 Cu at 1.82 Å and 1 Ag at 2.24 Å, and 2 Cu atoms have moved 0.9 to 1.0 Å off their sites. At a charge of 0, with one unpaired electron and 56% of the atoms' spin on four Cu, one O and one Cl, it has 1 Ag at 2.42 Å and 3 Cu at 2.43 Å, where O had 3 Cu at 1.82 Å and 1 Ag at 2.24 Å, and 3 Cu atoms have moved 1.0 Å off their sites.", "These energies put the crystal 77 meV per atom above its competing phases of other formulas, so it is taken as level with them, which narrows the chemical potentials' range or fixes them.", "At a charge of 0 the defect can capture a hole from the valence-band top, which frees 1.10 eV. The atoms then move, by 5.1 amu^½ Å in mass-weighted distance, and give 0.10 eV to phonons, so the emission peaks at 1.00 eV. By the forces that set off that motion, the phonons' mean energy is 29 meV. That makes the band 0.13 eV wide at half its height in the cold, and 0.18 eV at 300 K. The classical barrier to capture and the Huang–Rhys factor are too sensitive to the small forces that were left on the initial structure to be given. Any error in HSE06's gap passes into these energies. Stiff modes rule the phonons' mean energy, and far softer ones the atoms' motion, so a Huang–Rhys factor made from that energy couldn't be trusted. In our tests in GaN, this method's emission peaks were 0.15 to 0.9 eV too low.", "At a charge of −1 the extra electrons spread widely from each of the search's usual starting structures that settled in PBEsol, whose conduction band lies too low. So four distorted starting structures were relaxed again at a k-point where that band lies 0.26 eV higher. The lowest structure that kept those electrons localised gave no such state back at the usual k-point, with its atoms held. A DX centre isn't ruled out.", "These numbers aren't settled, and are only for information. With the Fermi level at the valence-band top, the formation energy came out at 3.83 eV at a charge of −1.", "Cl₂ and O₂ are taken as no richer than at 1000 K and 1 bar, and all else is at 0 K. No growth is in equilibrium with so unstable a crystal. Its own atoms' chemical potentials are on average 0.08 eV higher than those that are used, and one element's may be many times that, which would shift the formation energies, but not the levels. The supercell's shape and volume were held, and the strain around this Cl reaches its images, so the formation energies may be too high or too low.", "The remaining notes are on the crystal's structure and ground state.", "The crystal's relaxation moved far from the starting structure."]}, "run_times": {"this_property": ["Our DFT code, r²SCAN single point (6 atoms, 5×5×5 k-mesh): 5 s on 4 vCPUs (Intel Xeon).", "Our DFT code, HSE06 single point with band energies (6 atoms, 175 k-points, bands at 4 k-points): 43 s on 16 vCPUs (AMD EPYC).", "Our DFT code, r²SCAN single point with band energies (6 atoms, 200 k-points, bands at 4 k-points): 5 s on 4 vCPUs (Intel Xeon).", "Our DFT code, r²SCAN DFPT Γ-point phonons, permittivity and Born charges with their ground state (6 atoms, 7×7×7 k-mesh, further k-points of its own for the field's response): 22 s on 16 vCPUs (AMD EPYC).", "pydefect, finite-size charge corrections, 13 runs: 2 to 3 s each on 4 vCPUs (AMD EPYC), summing to 30 s.", "Our DFT code, r²SCAN single point, 4 runs (54 atoms, 1 k-point): from 22 s to 1.7 min (spin-polarised) on 4 vCPUs (Intel Xeon), summing to 3.2 min.", "Its runs, timed or not, include those on the perfect crystal, and any on an element, but not those behind its hull of competing phases."]}}